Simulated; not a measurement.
{"formula": "Li2Ce2O2TeSe", "space_group": "P4mm", "property": "relaxed structure and formation energy", "method": {"name": "r²SCAN", "program": "dft", "known_error": "On compounds other than oxides and halides in our tests, it missed measured formation enthalpies by 0.06 eV per atom and volumes by 1.6% on average. Its competing phases and elements may have used any of our builds. Put on one zero, their energies agreed within 0.13 meV per atom in nine of ten, but about one magnetic run in fifty ended in another state."}, "notes": ["A learned potential took the relaxation's first steps, and DFT finished it. No distortion of lower symmetry was looked for, except any that an order of spins or orbitals brings, so the crystal may be unstable against one.", "The values with spin–orbit coupling rest on a further run, with no atom moved and the spins started along c. All the others leave it out.", "The hull is built from a list of measured and predicted phases of these elements, in the same method. Most of those were relaxed by a learned potential and then loosely by DFT, which in a few left the potential's cell as it was.", "A label such as Ce1 counts that element's sites, in the structure's order.", "Our list of phases has no other structure of this formula, so none was compared.", "r²SCAN leaves the 4f electron of trivalent Ce at the Fermi level, which can make an insulator a metal. A partly filled 4f shell has several states in r²SCAN, and a calculation can end in one that is up to 0.1 eV per atom above the lowest.", "Beside the open 4f shell of trivalent Ce, Eu or Yb, the gap in r²SCAN usually opens at the 4f levels, and was 4 to 8 times too narrow in our tests on five oxides.", "r²SCAN can choose the wrong magnetic order, or give one to a crystal that really has none.", "The moment on Ce is the spin alone, without the orbital moment, which opposes the spin and is usually larger."], "caution": "Some of these results are doubtful; see the notes after them.", "structure": {"cell": {"a": 4.121, "c": 9.349}, "sites": [["Li", "2c", 0.5, 0, 0], ["Ce", "1a", 0, 0, 0.3532], ["Ce", "1b", 0.5, 0.5, 0.6031], ["O", "2c", 0.5, 0, 0.4774], ["Te", "1a", 0, 0, 0.8078], ["Se", "1b", 0.5, 0.5, 0.1633]], "relaxed_in": "r²SCAN", "before_relaxation": {"source": "a calculated one from the Open Quantum Materials Database", "space_group": "P4mm", "cell": {"a": 4.153, "c": 9.308}, "sites": [["Li", "2c", 0.5, 0, 0], ["Ce", "1a", 0, 0, 0.3511], ["Ce", "1b", 0.5, 0.5, 0.6083], ["O", "2c", 0.5, 0, 0.4791], ["Te", "1a", 0, 0, 0.8116], ["Se", "1b", 0.5, 0.5, 0.1615]]}}, "values": {"formation_energy_eV_per_atom": -2.534, "energy_above_hull_meV_per_atom": 11, "cohesive_energy_eV_per_atom": 5.23, "band_gap_eV": 0.55, "gap_is_direct": true, "least_direct_gap_eV": 0.55, "density_g_per_cm3": 5.57, "volume_Å3_per_atom": 19.84, "magnetic_order": "ferromagnetic", "kind_of_order_is_decided_in_this_method": false, "net_moment_μB_per_formula_unit": 2.0, "formation_energy_with_spin_orbit_eV_per_atom": -2.529, "band_gap_with_spin_orbit_eV": 0.52, "dimensions_of_bonding": 3, "is_polar": true, "nearest_neighbours_Å": {"Ce–O": 2.37, "Li–Se": 2.56, "Li–Te": 2.73}, "neighbours": {"Li": "2 Se at 2.56 Å and 2 Te at 2.73 Å [LiSe₂Te₂ tetrahedron, angles 98 to 113°]", "Ce1": "4 O at 2.37 Å and 4 Se at 3.41 Å", "Ce2": "4 O at 2.37 Å and 4 Te at 3.49 Å [CeO₄Te₄ square antiprism]", "O": "4 Ce at 2.37 Å", "Te": "4 Li at 2.73 Å and 4 Ce at 3.49 Å", "Se": "4 Li at 2.56 Å and 4 Ce at 3.41 Å"}, "shortest_distances_of_other_pairs_Å": {"Li–Li": 2.91, "Ce–Ce": 3.73, "Li–Ce": 3.89}, "lowest_mixture_of_other_formulas": [{"formula": "Ce2O2Te", "space_group": "I4/mmm", "share_of_atoms": 0.625, "formation_energy_eV_per_atom": -3.214, "structure_is_from": "the Materials Project"}, {"formula": "Li2Se", "space_group": "Fm-3m", "share_of_atoms": 0.375, "formation_energy_eV_per_atom": -1.429, "structure_is_from": "the Materials Project"}], "energy_above_that_mixture_meV_per_atom": 11}, "notes_on_the_results": {"notes": ["Through its 2 Te and 2 Se, Li shares edges with 4 Li and 4 Ce, and corners with 4 Li (Li–Te/Se–Li 98 to 107°) and 8 Ce. Through its 4 O and 4 Se, Ce1 shares faces with 4 Ce, edges with 4 Li and 4 Ce, and corners with 8 Li and 4 Ce. Through its 4 O and 4 Te, Ce2 shares faces with 4 Ce, edges with 4 Li and 4 Ce, and corners with 8 Li and 4 Ce.", "The formation energy is relative to bcc Li, fcc Ce, O₂ molecules, trigonal Te and trigonal Se.", "The magnetic order is undecided, since an order that lay near or below parallel spins in rougher runs has no final run on this structure.", "A distortion to a lower symmetry shifts atoms by up to 0.03 Å, which is averaged out in the structure that is given. Before that averaging, Ce1 has 4 O (1 at 2.34, 2 at 2.37 and 1 at 2.38 Å); Ce2 has 4 O (1 at 2.34, 2 at 2.38 and 1 at 2.39 Å).", "The band gap is direct, at Z. Both edges of the gap belong to the majority spin. The valence bands are as high at Γ, to within 0.01 eV."]}, "run_times": {"relaxation_and_ground_state": ["The learned potential PET-MAD, first guess at the structure, which DFT may not use (8 atoms): 12 s on 4 vCPUs (Intel Xeon).", "r²SCAN single point, 8 runs (spin-polarised): from 24 s (8 atoms, 72 k-points, light settings) to 3.7 min (16 atoms, 36 k-points, light settings) on 4 vCPUs, summing to 9.4 min.", "r²SCAN single point, 8 runs (spin-polarised): from 53 s (32 atoms, 3×3×3 k-mesh, light settings) to 27 min (16 atoms, 126 k-points) on 16 vCPUs, summing to 50 min.", "r²SCAN relaxation, 7 runs (spin-polarised): from 62 s (8 atoms, 256 k-points, 8 steps) to 51 min (16 atoms, 126 k-points, 11 steps) on 16 vCPUs, summing to 3.7 h.", "r²SCAN single point (8 atoms, 72 k-points, light settings): 8 s on 4 vCPUs (Intel Xeon).", "r²SCAN relaxation, with its SCF unconverged, 6 runs (16 atoms, spin-polarised): from 3.2 min (60 k-points) to 8.9 min (126 k-points) on 16 vCPUs, summing to 31 min.", "r²SCAN single point, with its SCF unconverged, 2 runs (16 atoms, spin-polarised): 3.2 min (54 k-points, light settings) and 5.7 min (126 k-points) on 16 vCPUs (Intel Xeon).", "r²SCAN single point with band energies, 2 runs (8 atoms, 252 k-points, spin-polarised): 3.0 min (bands at 220 k-points) and 4.4 min (bands at 10 k-points) on 16 vCPUs (Intel Xeon).", "r²SCAN single point with band energies (8 atoms, 72 k-points, bands at 18 k-points, spin-polarised): 7.3 min on 4 vCPUs (Intel Xeon).", "r²SCAN+SOC single point with band energies, 2 runs (8 atoms, 72 k-points, bands at 18 k-points): 5.9 to 11 min each on 16 vCPUs (Intel Xeon).", "Together these used 91 vCPU-hours."]}}